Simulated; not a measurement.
{"formula": "Rb2NaInI4", "space_group": "P2/m", "property": "electric field gradients and quadrupole couplings", "method": {"name": "r²SCAN+rVV10", "program": "dft", "known_error": "In our tests on 74 crystals, 83 quadrupole couplings of various elements lay typically 10% from the measured ones, and within 25% four times in five, though small ones can be far off."}, "notes": ["The gradients are for atoms at rest. Vzz is the tensor's principal value of largest size. A coupling is the size of eQVzz/h, for the isotope's tabulated quadrupole moment Q (Stone, IAEA, INDC(NDS)-0833, 2021). A site's number counts its element's sites in the structure's order.", "Spin–orbit coupling is left out, which can move the gradients at and beside In and I. In our tests it moved some heavy elements' by next to nothing, and Bi's in Bi₂Se₃ by over half.", "The remaining notes are on the crystal's structure and ground state.", "The gap of a halide in r²SCAN+rVV10 is typically 25 to 35% too narrow, by our tests."], "structure": {"cell": {"a": 8.558, "b": 4.914, "c": 8.619, "beta": 109.07}, "sites": [["Rb", "1a", 0, 0, 0], ["Rb", "1f", 0, 0.5, 0.5], ["Na", "1e", 0.5, 0.5, 0], ["In", "1g", 0.5, 0, 0.5], ["I", "2m", 0.2783, 0, 0.7702], ["I", "2n", 0.2723, 0.5, 0.2446]], "relaxed_in": "r²SCAN+rVV10", "starting_structure": "a calculated one from the Alexandria database"}, "values": {"sites": {"Rb1": {"Vzz_1e21_V_per_m2": -1.5, "asymmetry": 0.27, "isotope": "87Rb", "quadrupole_coupling_size_MHz": 4.84, "highest_NQR_line_MHz": 2.45}, "Rb2": {"Vzz_1e21_V_per_m2": -1.08, "asymmetry": 0.45, "isotope": "87Rb", "quadrupole_coupling_size_MHz": 3.49, "highest_NQR_line_MHz": 1.8}, "Na": {"Vzz_1e21_V_per_m2": 0.13, "asymmetry": 0.01, "isotope": "23Na", "quadrupole_coupling_size_MHz": 0.327, "highest_NQR_line_MHz": 0.164}, "In": {"Vzz_1e21_V_per_m2": 0.97, "asymmetry": 0.72, "isotope": "115In", "quadrupole_coupling_size_MHz": 18.0, "highest_NQR_line_MHz": 2.87}, "I1": {"Vzz_1e21_V_per_m2": -1.33, "asymmetry": 0.64, "Vzz_axis": "at 55° to its shortest bond (to Na)", "isotope": "127I", "quadrupole_coupling_size_MHz": 22.1, "highest_NQR_line_MHz": 6.21}, "I2": {"Vzz_1e21_V_per_m2": 1.6, "asymmetry": 0.38, "Vzz_axis": "at 58° to its shortest bond (to Na)", "isotope": "127I", "quadrupole_coupling_size_MHz": 26.5, "highest_NQR_line_MHz": 7.75}}}, "ground_state": {"method": "r²SCAN+rVV10", "program": "dft", "energy_above_hull_meV_per_atom": 38, "magnetic_order": "none"}, "notes_on_the_results": {"notes": ["By Löwdin's projections, I1's p orbital along the axis of Vzz holds 1.89 electrons, and the two across it 1.87 each on average; I2's p orbital along the axis of Vzz holds 1.84 electrons, and the two across it 1.86 each on average. These counts move charge from anions to cations, so they compare only between sites with like neighbours, and to about 0.03 electron. In our tests an imbalance of under 0.2 electron followed the gradient poorly."]}, "run_times": {"this_property": ["r²SCAN+rVV10 single point with electric field gradients (8 atoms, 120 k-points): 47 s on 4 vCPUs (Intel Xeon).", "r²SCAN+rVV10 single point (8 atoms, 120 k-points): 27 s on 4 vCPUs (Intel Xeon).", "Together these used 4.9 vCPU-minutes."]}}